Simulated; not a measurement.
{"formula": "ScPd2Cu", "space_group": "P4/mmm", "property": "orbital make-up of the electronic states", "method": {"name": "r²SCAN, with Löwdin's projections of the states", "program": "our DFT code", "known_error": "In our tests on 61 crystals, our DFT code and VASP agreed within 0.05 eV on a centre and 1 point on a share nine times in ten, but another choice of orbitals often changes a share by 10 to 60% of itself, and typically moves a centre by 0.1 eV, or by 0.3 for an early metal's d and 0.7 for a metal's p."}, "notes": ["Our DFT code projects the states on free atoms' orbitals, made orthogonal by Löwdin's method, and our own script averages over energy, so counts and shares are approximate.", "A shell's centre is the mean energy of the middle 80% of its filled states, over all its element's atoms, and its marks are the means around their 10% and 90% points. Its count includes its share of the bonds, so a formally empty shell has one too.", "Energies are from the Fermi level, and states are counted down to −12 eV, or −17 for Sc 3d. A shell may have gaps between its marks, so its centre is a mean and needn't be a level. Weight in a distant band can pull a mark far out, and the centre too.", "Densities of states are of both spins, and are converged to about 5%, except beside narrow peaks and in dips. Those at the Fermi level are averaged over about 0.1 eV, so beside a steep edge they take in its tail.", "The d shell of Sc is wide enough to take in part of the neighbours' states, so its weight in the filled states and at the Fermi level can be too high."], "caution": "Some of these results are doubtful; see the notes after them.", "values": {"filled_shells": {"Sc 3d": {"electrons_per_atom": 1.8, "centre_eV": -3.69, "lower_mark_eV": -5.7, "upper_mark_eV": -1.2}, "Pd 4d": {"electrons_per_atom": 9.3, "centre_eV": -4.16, "lower_mark_eV": -5.6, "upper_mark_eV": -2.5}, "Cu 3d": {"electrons_per_atom": 9.7, "centre_eV": -3.52, "lower_mark_eV": -4.9, "upper_mark_eV": -2.5}}, "states_at_the_fermi_level_per_eV_per_atom": 0.25, "mean_states_per_eV_per_atom_in_ranges_from_the_fermi_level": {"−1.5 to 0 eV": 0.15, "−0.3 to 0 eV": 0.1, "0 to 0.3 eV": 0.63, "0 to 1.5 eV": 1.07}, "shares_at_the_fermi_level_percent": {"Sc 3d": 17, "Pd 4d": 15, "Cu 3d": 8, "the rest": 60}, "states_at_the_fermi_level_per_eV_per_atom_of_its_element": {"Sc 3d": 0.17, "Pd 4d": 0.075, "Cu 3d": 0.081}}, "structure": {"cell": {"a": 4.02, "c": 3.7}, "sites": [["Sc", "1a", 0, 0, 0], ["Pd", "2e", 0, 0.5, 0.5], ["Cu", "1c", 0.5, 0.5, 0]], "relaxed_in": "r²SCAN", "starting_structure": "a calculated one from the Alexandria database"}, "ground_state": {"method": "r²SCAN", "program": "our DFT code", "energy_above_hull_meV_per_atom": 4, "magnetic_order": "none"}, "notes_on_the_results": {"notes": ["Within 1.5 eV of the Fermi level the density of states, per eV and atom and averaged over about 0.1 eV, is highest (1.73) at +1.10 eV. It stays above half of that from +0.33 to +1.48 eV. Within 1.5 eV of the Fermi level it is lowest (0.064) at −0.40 eV.", "The rest of the states lies in shells that aren't named, such as most elements' outer s, or in no orbital, as between the atoms. At the Fermi level it is so large that the named shells are a poor description. Most metals' empty p shells aren't projected on, so their neighbours' counts and shares take in part of that weight."]}, "run_times": {"this_property": ["Our DFT code, r²SCAN single point with density of states (4 atoms, 810 k-points, 4,608-point k-mesh for the density of states): 27 s on 4 vCPUs (AMD EPYC)."]}}